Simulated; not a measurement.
{"formula": "Sr2UO2N2", "space_group": "I4/mmm", "property": "electric field gradients and quadrupole couplings", "method": {"name": "r²SCAN", "program": "dft", "known_error": "In our tests on 74 crystals, 83 quadrupole couplings of various elements lay typically 10% from the measured ones, and within 25% four times in five, though small ones can be far off."}, "notes": ["The gradients are for atoms at rest. Vzz is the tensor's principal value of largest size. A coupling is the size of eQVzz/h, for the isotope's tabulated quadrupole moment Q (Stone, IAEA, INDC(NDS)-0833, 2021). The gradients are calculated with harder PAW data than usual, which can change the gradients at elements other than U by about a tenth.", "Spin–orbit coupling is left out, which can move the gradients at and beside U. In our tests it moved some heavy elements' by next to nothing, and Bi's in Bi₂Se₃ by over half.", "The remaining notes are on the crystal's structure and ground state.", "In our tests against measurement, r²SCAN bound U₂N₃ too strongly, by 0.12 to 0.15 eV per atom, though it had UN's formation energy right.", "The gap in r²SCAN is typically 20 to 30% too narrow, by our tests.", "With spin–orbit coupling a gap in r²SCAN is usually too narrow, so it needn't be nearer the real one than the gap without."], "values": {"sites": {"Sr": {"Vzz_1e21_V_per_m2": -9.27, "asymmetry": 0.0, "isotope": "87Sr", "quadrupole_coupling_size_MHz": 68.4, "highest_NQR_line_MHz": 11.4}, "U": {"Vzz_1e21_V_per_m2": -12.8, "asymmetry": 0.0, "Vzz_axis": "along c (towards a neighbouring O)"}, "O": {"Vzz_1e21_V_per_m2": -2.06, "asymmetry": 0.0, "isotope": "17O", "quadrupole_coupling_size_MHz": 1.27, "highest_NQR_line_MHz": 0.382}, "N": {"Vzz_1e21_V_per_m2": -0.95, "asymmetry": 0.36, "isotope": "14N", "quadrupole_coupling_size_MHz": 0.468, "highest_NQR_line_MHz": 0.393}}}, "structure": {"cell": {"a": 4.227, "c": 12.993}, "sites": [["Sr", "4e", 0, 0, 0.3535], ["U", "2a", 0, 0, 0], ["O", "4e", 0, 0, 0.168], ["N", "4c", 0, 0.5, 0]], "relaxed_in": "r²SCAN", "starting_structure": "a calculated one from the Alexandria database"}, "ground_state": {"method": "r²SCAN", "program": "dft", "energy_above_hull_meV_per_atom": 30, "magnetic_order": "none"}, "run_times": {"this_property": ["r²SCAN single point with electric field gradients (7 atoms, 400 k-points, 800 eV cutoff): 30 s on 4 vCPUs (Intel Xeon)."]}}